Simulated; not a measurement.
{"compound": "Ti(C8H14NO2)2(NEt2)2", "formula": "C24H48N4O4Ti", "g_per_mol": 504.5, "ligands_with_charges_guessed_from_their_bond_lengths": {"C8H14NO2": "COCCN=C(C)C=C(C)[O-], bound by 1 N and 1 O in the start", "NEt2": "CC[N-]CC, bound by 1 N in the start"}, "crystal": "This packing is hypothetical. The start is the measured structure of Zr(C8H14NO2)2(NEt2)2 (at 103 K, Banerjee et al., 2014, doi:10.1039/c3dt52335g; COD 7028785), with its Zr replaced by Ti. A real crystal of the compound, if there is one, may pack or join in another way, which would probably make it less volatile. As it's used here, it's in P2_1/c and is made of molecules, with 4 C24H48N4O4Ti in a primitive cell.", "method": "Plane-wave PAW DFT in VASP 6.6.1, at 520 eV, without spin–orbit coupling. rev-vdW-DF2 relaxed the crystal, with its cell and in its starting symmetry unless a mode at Γ proved clearly unstable, and the free molecule. r²SCAN-D4, r²SCAN+rVV10 and, in all but the dearest crystals, PBE0-D4 are single points on those structures. The compound is taken to stay this crystal and to evaporate whole: melting, other crystal forms, the loss of a ligand and decomposition weren't calculated, so a value doesn't show that it can be sublimed. Each molecule is in a cube that keeps it over 9 Å from its images, with a dipole correction. The crystal's k-mesh is 2×2×1 for its energies, in a primitive cell of 8.9×11.1×27.6 Å, and repeats over at least 10.5 Å for its relaxation. PBE0's exact exchange is cut off at 7 Å in both phases. No larger or smaller molecule was tried in the vapour. Its vibrations weren't calculated, so it has no vapour pressure, and the crystal's stability is untested.", "known_errors": ["In a check against measurements, rev-vdW-DF2 met our marks for enthalpies and temperatures, but missed our mark for changes between like compounds. They're mostly halides, carbonyls, cyclopentadienyls and β-diketonates, with no amide or alkoxide. Some vibrations, single points and gases' shapes were redone after its first scores.", "On 69 measured crystals the enthalpy's mean error was 13% in rev-vdW-DF2, 13% in r²SCAN-D4, 19% in r²SCAN+rVV10 and 11% in PBE0-D4, with biases of +8%, +3%, +17% and +3%. Part of that is the measurements', as two of one compound differ by 13% on average, in the 39 that have several. In rev-vdW-DF2 the change between 92 like pairs was off by 14 kJ/mol (81% of its mean size), with the right sign in 40 of the 53 changes of 10 kJ/mol or more.", "On 29, the kelvins at which a measured pressure is reached were off by 8%, 12%, 8% and 12%, in that order of methods, and the pressures by a mean 1.0, 1.6, 1.0 and 1.7 powers of ten. For the 16 metal-organics, hypothetical packings included, log10 of the calculated pressure over the measured one averaged +1.2, +1.9, +0.1 and +2.4, and 9 M(acac)3's entropies of sublimation were 12 to 20% too high, which r²SCAN+rVV10's high enthalpies offset.", "Hypothetical packings were off by 24% in 25 enthalpies and 15% in 6 temperatures, in rev-vdW-DF2. The worst temperature, ZrBr4's, was off by -44%.", "A second DFT program, our DFT code, repeated 44 early crystals' static energies on the same structures. It differed by a mean 1.5% in r²SCAN+rVV10, but was always lower in rev-vdW-DF2: by 4 to 7% for compounds with carbon, and by up to 18% for halides.", "In small crystals, 680 eV (six tested) or finer grids (five) moved the static energies by 0.6% at most. Another 3 Å on the least vacuum and the mesh's least repeat (eleven) moved them by up to 0.3%, or 2% in SbI3. A larger cell for the vibrations moved six crystals' entropies by up to 1.6%, and their lowest optical modes by up to 7%, but in 39 whose first cell had forces of over 0.04 eV/Å it moved the entropy by up to 6%, and in 17 of those a low mode by 10 to 58%. ", "For a random 30 early molecules of over 35 atoms, a longer search of the gas's shapes, from another seed, gained at most 0.6 kJ/mol (0.3% of the static energy). "], "spin": {"net_unpaired_electrons": "0", "about": "The lowest that was found in r²SCAN, for the molecule in its starting shape. It's held in both phases, with the crystal's molecules parallel.", "others_in_kJ_per_mol_above_it": {"2": 153}}, "sublimation": [{"change": "Ti(C8H14NO2)2(NEt2)2, crystal → Ti(C8H14NO2)2(NEt2)2, gas", "static_energy_kJ_per_mol": {"rev-vdW-DF2": 154.0, "r²SCAN-D4": 133.7, "r²SCAN+rVV10": 160.7, "PBE0-D4": 121.1, "range": "39.6 kJ/mol, 28% of their mean size"}, "enthalpy_at_298_K_kJ_per_mol_guessed_as_2RT_less": {"rev-vdW-DF2": 149.0, "r²SCAN-D4": 128.8, "r²SCAN+rVV10": 155.8, "PBE0-D4": 116.1, "range": "39.7 kJ/mol, 29% of their mean size"}}], "parts_of_the_first_static_energy_kJ_per_mol": {"parting_the_rigid_molecules_in_rev-vdW-DF2": 165.7, "their_relaxing_in_the_gas_in_rev-vdW-DF2": -11.7, "the_D4_term_of_r²SCAN-D4": 97.7, "the_D4_term_of_PBE0-D4": 152.8}, "in_rev-vdW-DF2": {"mean_bonds_Å": {"relaxed_crystal": {"Ti–O": 1.963, "Ti–N": 2.126}, "gas": {"Ti–O": 1.969, "Ti–N": 2.121}}, "crystal": {"density_g_per_cm3": 1.229, "short_contacts_between_molecules_Å": {"H···H": 2.2, "C···H": 2.8, "C···C": 3.53}, "space_group": "P2_1/c", "hall_symbol": "-P 2ybc", "cell_Å_and_degrees": [8.884, 11.123, 28.933, 90.0, 107.417, 90.0], "fractional_sites": "Ti 0.6845 0.7225 0.8719; O 0.8853 0.6274 0.7459; O 0.8633 0.7459 0.0372; O 0.6485 0.5600 0.8929; O 0.7538 0.8780 0.8535; N 0.5431 0.7929 0.9054; N 0.5316 0.7015 0.8076; N 0.8755 0.6220 0.8494; N 0.9008 0.7548 0.9378; C 0.8232 0.4224 0.8738; C 0.9699 0.9524 0.9160; C 0.7008 0.4505 0.8919; C 0.8575 0.9621 0.8715; C 0.9080 0.5063 0.8532; C 0.9925 0.8504 0.9477; C 0.7768 0.6375 0.6987; C 0.7497 0.7524 0.0628; C 0.6169 0.3550 0.9116; C 0.8498 0.0707 0.8399; C 0.0386 0.4516 0.8363; C 0.1312 0.8609 0.9932; C 0.5078 0.0134 0.9120; C 0.3746 0.6566 0.9391; C 0.2780 0.8190 0.7694; C 0.3604 0.5170 0.7927; C 0.8831 0.7307 0.7754; C 0.8293 0.6479 0.0035; C 0.5792 0.8967 0.9375; C 0.3857 0.7440 0.8991; C 0.4557 0.8027 0.7773; C 0.4990 0.5848 0.7834; C 0.9700 0.6996 0.8278; C 0.9384 0.6538 0.9719; H 0.8597 0.3285 0.8756; H 0.0494 0.0284 0.9284; H 0.6536 0.6428 0.7001; H 0.7900 0.5564 0.6786; H 0.8010 0.7182 0.6796; H 0.6310 0.7727 0.0380; H 0.7853 0.8253 0.0895; H 0.7435 0.6670 0.0817; H 0.6162 0.3790 0.9485; H 0.6716 0.2662 0.9122; H 0.4924 0.3496 0.8890; H 0.8712 0.0440 0.8057; H 0.9374 0.1387 0.8579; H 0.7309 0.1112 0.8302; H 0.0259 0.4759 0.7986; H 0.0365 0.3532 0.8393; H 0.1553 0.4835 0.8586; H 0.1822 0.9515 0.9959; H 0.2244 0.7960 0.9926; H 0.0956 0.8433 0.0258; H 0.5518 0.0309 0.8809; H 0.5386 0.0903 0.9371; H 0.3781 0.0075 0.8986; H 0.4466 0.5760 0.9392; H 0.2508 0.6287 0.9332; H 0.4167 0.6985 0.9752; H 0.2079 0.7434 0.7495; H 0.2377 0.9017 0.7483; H 0.2531 0.8284 0.8043; H 0.3838 0.5025 0.8318; H 0.2491 0.5672 0.7793; H 0.3444 0.4286 0.7745; H 0.7600 0.7558 0.7722; H 0.9415 0.8076 0.7633; H 0.8470 0.5615 0.0237; H 0.7053 0.6531 0.9805; H 0.7081 0.9067 0.9520; H 0.5357 0.8830 0.9695; H 0.3482 0.6962 0.8642; H 0.2998 0.8183 0.8967; H 0.4740 0.7938 0.7410; H 0.5165 0.8857 0.7936; H 0.6051 0.5275 0.7954; H 0.4754 0.5974 0.7438; H 0.0848 0.6596 0.8294; H 0.9952 0.7837 0.8488; H 0.0618 0.6555 0.9954; H 0.9231 0.5697 0.9508"}, "gas": {"Ti(C8H14NO2)2(NEt2)2": {"search": "The learned potential OrbMol-v2 relaxed 40 shaken starts, with any groups turned, and no other isomer tried. DFT relaxed the shape that it has in the crystal's start, and the potential's lowest. The second ended lower, by 5.1 kJ/mol.", "ligand_atoms_at_bonding_distance": "Ti has 4 N and 2 O", "dipole_D": 1.75, "structure_Å": "Ti 0.298 -0.300 -0.006; O -3.311 -1.348 -2.684; O 1.422 3.248 2.722; O 1.306 0.922 -1.176; O -0.906 -1.324 1.168; N 1.842 -0.607 1.152; N 0.572 -1.822 -1.201; N -1.433 0.504 -1.267; N -0.470 1.410 1.305; C -0.139 1.852 -2.796; C -1.795 0.093 2.835; C 1.106 1.656 -2.236; C -1.617 -1.141 2.246; C -1.376 1.321 -2.299; C -1.266 1.337 2.353; C -3.466 -2.658 -3.211; C 2.743 3.385 3.226; C 2.338 2.308 -2.802; C -2.265 -2.382 2.800; C -2.617 1.784 -3.039; C -1.707 2.564 3.127; C 1.773 -1.973 3.241; C 4.123 0.269 0.545; C -0.305 -4.110 -0.623; C 1.897 -1.718 -3.315; C -3.063 -1.363 -1.276; C 1.406 3.029 1.310; C 1.829 -0.575 2.610; C 3.154 -0.919 0.586; C 0.888 -3.147 -0.668; C 0.511 -1.779 -2.657; C -2.751 0.052 -0.811; C -0.019 2.734 0.867; H -0.195 2.491 -3.677; H -2.415 0.134 3.730; H -4.322 -3.182 -2.743; H -2.553 -3.263 -3.054; H -3.652 -2.555 -4.288; H 3.340 2.472 3.038; H 2.663 3.550 4.309; H 3.263 4.247 2.764; H 2.792 2.966 -2.042; H 2.119 2.897 -3.702; H 3.089 1.539 -3.047; H -1.495 -3.141 3.015; H -2.941 -2.816 2.045; H -2.835 -2.178 3.716; H -3.230 0.929 -3.353; H -2.336 2.369 -3.924; H -3.240 2.428 -2.397; H -2.360 3.204 2.510; H -0.842 3.167 3.436; H -2.275 2.270 4.017; H 0.874 -2.508 2.899; H 1.740 -1.899 4.340; H 2.653 -2.578 2.971; H 3.717 1.070 -0.089; H 5.095 -0.046 0.130; H 4.309 0.678 1.551; H -1.090 -3.712 0.036; H 0.012 -5.091 -0.233; H -0.735 -4.273 -1.624; H 2.444 -0.829 -2.966; H 2.501 -2.606 -3.076; H 1.801 -1.662 -4.412; H -2.211 -2.026 -1.046; H -3.961 -1.740 -0.740; H 1.778 3.936 0.784; H 2.060 2.177 1.049; H 0.960 0.009 2.951; H 2.725 -0.043 2.994; H 3.007 -1.290 -0.441; H 3.625 -1.745 1.159; H 1.280 -3.022 0.354; H 1.699 -3.610 -1.267; H -0.074 -0.900 -2.969; H -0.034 -2.664 -3.048; H -3.565 0.721 -1.133; H -2.753 0.052 0.289; H -0.677 3.545 1.219; H -0.041 2.759 -0.233"}}}, "run_times": ["r²SCAN single point on a molecule, to choose its spin, in VASP, 2 runs (81 atoms): 84 to 219 s each on 32 vCPUs (AMD EPYC, Intel Xeon).", "rev-vdW-DF2 relaxation of a crystal and its cell in VASP (324 atoms): 4,813 s on 32 vCPUs (AMD EPYC).", "single points on a crystal, up to r²SCAN+rVV10, in VASP (324 atoms): 1,711 s on 32 vCPUs (AMD EPYC).", "single points on a crystal, up to PBE0, in VASP (324 atoms): 15,453 s on 32 vCPUs (AMD EPYC).", "rev-vdW-DF2 single point on a molecule in its crystal's shape, in VASP (81 atoms): 189 s on 32 vCPUs (AMD EPYC).", "a search of a molecule's shapes, with the learned potential OrbMol-v2 (81 atoms): 401 s on 8 vCPUs (AMD EPYC).", "rev-vdW-DF2 relaxation of a molecule in VASP, 2 runs (81 atoms): 579 to 975 s each on 32 vCPUs (AMD EPYC).", "single points on a molecule, up to r²SCAN+rVV10, in VASP (81 atoms): 480 s on 32 vCPUs (AMD EPYC).", "single points on a molecule, up to PBE0, in VASP (81 atoms): 632 s on 32 vCPUs (Intel Xeon)."]}